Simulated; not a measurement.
{"formula": "ZrNi2Au", "space_group": "I-4m2", "property": "Bader charges", "method": {"name": "r²SCAN, with Bader's analysis of the density", "program": "our DFT code", "known_error": "In our tests on over 100 crystals, our DFT code's and VASP's mean charges of an element differed by 0.01 e in the median, and by about 0.3 e at most, in perchlorates, where our DFT code's match a calculation with all the electrons."}, "notes": ["Sites are numbered by element in the order of the structure's list, and are given only where an element's atoms differ by 0.05 e or more.", "A Bader charge is not an oxidation state: in a salt it's usually smaller, and in an alloy it also counts how the atoms share the space.", "Our own script averages the atoms' charges, and gives any maximum of the density on a bond between two like atoms of a non-metal or metalloid to those atoms.", "Electrons between the atoms, as in an electride, count as an atom's unless the density has a maximum there.", "The values leave out spin–orbit coupling."], "structure": {"cell": {"a": 3.764, "c": 8.264}, "sites": [["Zr", "2a", 0, 0, 0], ["Ni", "2b", 0, 0, 0.5], ["Ni", "2c", 0, 0.5, 0.25], ["Au", "2d", 0, 0.5, 0.75]], "relaxed_in": "r²SCAN", "starting_structure": "a calculated one from the Alexandria database"}, "values": {"mean_charges_e": {"Zr": 1.68, "Ni": -0.32, "Au": -1.03}, "charges_of_unlike_sites_e": {"Ni1": -0.41, "Ni2": -0.24}, "mean_basin_volumes_Å3": {"Zr": 12.4, "Ni": 13.2, "Au": 19.7}}, "ground_state": {"method": "r²SCAN", "program": "our DFT code", "energy_above_hull_meV_per_atom": 79, "magnetic_order": "none"}, "run_times": {"this_property": ["Our DFT code, r²SCAN single point with Bader charges (4 atoms, 3,888 k-points): 32 s on 4 vCPUs (AMD EPYC)."]}}